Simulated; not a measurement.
{"material": "amorphous Al₇₅Si₂₅ oxynitride with 17% N", "family": "silicate glasses and oxynitrides", "design": {"base": "Al", "second": "Si", "second_percent": 25, "third": null, "third_percent": 0, "fourth": null, "fourth_percent": 0, "nitrogen": 17}, "nominal_atomic_percent": {"Al": 30.03, "N": 10.19, "O": 49.77, "Si": 10.01}, "method": "One cell of this glass, which learned potentials quenched from the melt and DFT then relaxed. One cell's values scatter about the glass's. Springs kept the hot anions from pairing. So fast a quench leaves more disorder than a real glass has, and the composition may really crystallise or unmix. VASP then calculated the cells in r²SCAN+rVV10 at one k-point, without spin. A cell counts as relaxed if no force is over 0.15 eV/Å. A learned potential proposes how the ions follow a strain or a field, and directions in which it slides are pinned. That can leave one cell's modulus a fifth too high. The moduli are Voigt's averages, an upper bound. Neighbours are counted within 1.32 times the cation's usual distance to its three nearest anions, and their means are over the cations. The mean bond length averages each kind of bond's median. The formation energy is from the elements' crystals and molecules, whose runs had their own cutoff and k-meshes, with no correction. The electrons' responses are plain r²SCAN's. The spectrum is of independent electrons on a finer mesh, with the empty bands raised by HSE06's shift. Tauc's line is fitted where α is 30,000 to 200,000 per cm, and no gap is given where it ends well below the cells' lowest transitions. The index is at 633 nm, from ε∞ in a finite field, with that spectrum's dispersion.", "check_against_measurements": {"summary": "Against measurements on dense films and bulk glasses of oxides and oxynitrides, this method's mean error, and its root-mean-square error in a change, were: density 1% low and 5% (45 cases); Young's modulus 18% low and 21% (29 cases); index 1% high and 3% (34 cases); dielectric constant κ 3% low and 37% (76 cases); Tauc gap 13% low and 23% (31 cases, and 1 with no value). Over amorphous materials of all sorts, they were 1% high and 2% for 50 bond lengths, and 1% high and 13% for 53 coordination numbers. No formation energy or thermal conductivity was compared.", "properties": {"density": {"bar": "met", "least_change_taken_as_resolved": "12%"}, "Young's modulus": {"bar": "missed, with an error in a change of 21% (23% among films), against a bar of 11% and 64% for predicting no change", "least_change_taken_as_resolved": "26%"}, "refractive index": {"bar": "missed, with an error in a change of 4.1% among films, against a bar of 3.5% and 19% for predicting no change", "least_change_taken_as_resolved": "7%"}, "dielectric constant κ": {"bar": "missed, with an error in a change of 37% (45% among films), against a bar of 15% and 90% for predicting no change", "least_change_taken_as_resolved": "57%"}, "Tauc gap": {"bar": "missed, with an error in a change of 23%, against a bar of 9% and 39% for predicting no change", "least_change_taken_as_resolved": "26%"}, "mean bond length": {"bar": "missed, with an error in a change of 2.7% among films, against a bar of 2% and 22% for predicting no change", "least_change_taken_as_resolved": "4%"}, "mean coordination number": {"bar": "missed, with an error in a change of 13% (15% among films), against a bar of 10% and 69% for predicting no change", "least_change_taken_as_resolved": "17%"}}}, "atoms_in_the_cell": {"Al": 30, "N": 10, "O": 50, "Si": 10}, "density_g_per_cm3": 3.153, "mean_coordination": 4.425, "mean_bond_length_angstrom": 1.79, "formation_energy_ev_per_atom": -2.79, "static_dielectric_constant": 9.542, "refractive_index": 1.746, "tauc_gap_ev": 4.958, "electronic_dielectric_constant": 2.994, "hse06_gap_between_levels_at_gamma_ev": 4.25, "failures": ["It gave no elastic constants. They came out unstable, which this method's noise can cause."], "structure_from_the_learned_potential": {"cubic_cell_side_angstrom": 10.248, "positions_angstrom": {"Al": [[1.205, 0.612, 3.138], [3.234, 6.154, 8.12], [4.216, 4.637, 10.105], [5.614, 4.098, 4.199], [8.559, 7.202, 3.078], [3.443, 5.158, 2.834], [0.546, 4.207, 6.602], [6.199, 1.237, 2.787], [2.795, 8.77, 6.566], [1.321, 6.316, 4.903], [9.091, 2.316, 3.151], [7.402, 2.008, 5.728], [4.713, 0.164, 5.277], [10.066, 10.061, 8.572], [2.389, 3.043, 4.811], [6.684, 6.752, 8.642], [6.915, 8.683, 0.754], [2.161, 8.598, 9.673], [7.655, 9.093, 5.106], [5.085, 9.584, 8.63], [4.416, 9.886, 1.274], [8.914, 2.54, 8.693], [8.681, 5.043, 0.515], [3.773, 2.365, 2.367], [2.197, 1.415, 10.06], [0.728, 6.365, 1.756], [6.775, 3.139, 0.898], [0.192, 8.692, 4.501], [9.511, 7.57, 10.168], [8.696, 0.503, 1.044]], "N": [[6.23, 10.18, 1.422], [9.822, 8.213, 8.466], [9.05, 2.241, 4.985], [1.928, 2.317, 3.123], [6.033, 5.075, 5.676], [5.134, 5.87, 8.266], [0.037, 3.698, 8.254], [1.268, 2.872, 0.41], [1.327, 2.402, 6.219], [2.604, 4.923, 9.245]], "O": [[1.659, 9.149, 3.131], [3.364, 5.396, 6.504], [9.559, 0.871, 7.21], [9.22, 6.554, 1.575], [3.841, 3.78, 4.055], [9.793, 3.7, 2.395], [1.126, 7.658, 0.572], [2.589, 7.77, 8.117], [0.212, 7.011, 3.602], [6.343, 8.416, 9.267], [8.188, 3.442, 10.064], [8.661, 8.913, 3.632], [2.91, 1.851, 8.522], [4.472, 9.465, 6.998], [5.251, 5.512, 3.107], [3.323, 1.059, 1.166], [9.958, 0.895, 2.282], [1.853, 10.172, 7.096], [1.505, 7.952, 5.581], [8.042, 6.086, 4.319], [6.881, 7.374, 2.027], [6.439, 7.88, 5.293], [5.51, 2.668, 2.031], [5.028, 6.073, 0.607], [4.915, 3.284, 7.229], [1.255, 10.156, 9.695], [4.623, 0.842, 3.536], [3.988, 8.48, 2.213], [1.668, 4.989, 2.348], [7.364, 2.547, 7.538], [2.823, 6.692, 3.698], [0.5, 0.23, 4.783], [8.669, 8.989, 0.694], [8.046, 6.389, 9.712], [3.66, 8.983, 4.856], [7.805, 6.645, 7.088], [6.517, 2.618, 4.327], [6.688, 0.319, 5.435], [7.173, 4.787, 1.578], [9.174, 8.46, 5.917], [3.598, 1.509, 5.812], [7.794, 1.886, 1.992], [0.191, 5.27, 0.15], [5.672, 0.972, 8.662], [1.354, 4.559, 5.019], [3.838, 9.269, 9.897], [9.037, 0.972, 9.606], [5.603, 3.371, 9.718], [0.073, 6.047, 6.525], [3.66, 4.001, 1.456]], "Si": [[10.241, 1.402, 5.828], [4.899, 4.905, 6.885], [5.827, 2.505, 8.316], [1.105, 4.17, 9.521], [1.11, 3.419, 1.997], [2.503, 1.412, 7.043], [6.071, 5.992, 1.797], [9.415, 7.323, 7.105], [3.07, 8.329, 3.487], [7.033, 6.396, 5.525]]}}, "structure_relaxed_by_dft": {"cubic_cell_side_angstrom": 10.226, "positions_angstrom": {"Al": [[1.176, 0.605, 3.115], [3.225, 6.138, 8.083], [4.202, 4.64, 10.069], [5.603, 4.068, 4.159], [8.541, 7.19, 3.065], [3.433, 5.154, 2.817], [0.516, 4.184, 6.569], [6.192, 1.262, 2.812], [2.8, 8.746, 6.548], [1.322, 6.293, 4.897], [9.064, 2.33, 3.158], [7.393, 2.006, 5.735], [4.708, 0.16, 5.265], [10.008, 10.031, 8.593], [2.388, 3.024, 4.802], [6.668, 6.728, 8.624], [6.914, 8.654, 0.737], [2.171, 8.584, 9.658], [7.636, 9.07, 5.092], [5.078, 9.567, 8.613], [4.438, 9.891, 1.287], [8.89, 2.527, 8.684], [8.667, 5.024, 0.527], [3.756, 2.376, 2.36], [2.196, 1.409, 10.037], [0.737, 6.371, 1.777], [6.756, 3.141, 0.912], [0.194, 8.672, 4.501], [9.501, 7.526, 10.15], [8.602, 0.492, 1.068]], "N": [[6.273, 10.188, 1.412], [9.794, 8.182, 8.454], [9.043, 2.258, 4.996], [1.906, 2.312, 3.108], [6.035, 5.033, 5.652], [5.122, 5.839, 8.251], [0.022, 3.686, 8.225], [1.251, 2.862, 0.394], [1.333, 2.394, 6.216], [2.592, 4.904, 9.199]], "O": [[1.665, 9.134, 3.119], [3.369, 5.409, 6.455], [9.542, 0.863, 7.218], [9.208, 6.54, 1.574], [3.828, 3.758, 4.025], [9.758, 3.708, 2.373], [1.153, 7.64, 0.58], [2.603, 7.762, 8.103], [0.218, 7.0, 3.595], [6.332, 8.397, 9.237], [8.162, 3.437, 10.048], [8.648, 8.894, 3.622], [2.925, 1.831, 8.507], [4.469, 9.46, 6.98], [5.233, 5.509, 3.106], [3.336, 1.074, 1.154], [9.896, 0.887, 2.284], [1.858, 10.147, 7.058], [1.507, 7.927, 5.574], [8.036, 6.061, 4.298], [6.871, 7.371, 2.028], [6.421, 7.852, 5.265], [5.495, 2.702, 2.068], [5.008, 6.075, 0.605], [4.893, 3.273, 7.22], [1.252, 10.135, 9.67], [4.609, 0.816, 3.505], [4.015, 8.47, 2.205], [1.661, 4.98, 2.338], [7.345, 2.548, 7.532], [2.817, 6.681, 3.674], [0.493, 0.227, 4.771], [8.665, 8.952, 0.691], [8.017, 6.368, 9.702], [3.661, 8.954, 4.846], [7.778, 6.627, 7.073], [6.496, 2.582, 4.33], [6.676, 0.312, 5.441], [7.158, 4.79, 1.585], [9.151, 8.441, 5.905], [3.602, 1.521, 5.778], [7.762, 1.919, 2.007], [0.188, 5.273, 0.136], [5.674, 0.968, 8.659], [1.35, 4.54, 5.003], [3.846, 9.259, 9.889], [8.984, 0.963, 9.61], [5.581, 3.362, 9.714], [0.059, 6.025, 6.495], [3.64, 4.002, 1.437]], "Si": [[10.224, 1.393, 5.833], [4.896, 4.891, 6.858], [5.811, 2.503, 8.307], [1.091, 4.162, 9.482], [1.1, 3.414, 1.979], [2.513, 1.402, 7.023], [6.053, 5.992, 1.796], [9.39, 7.302, 7.092], [3.079, 8.314, 3.469], [7.017, 6.365, 5.503]]}}, "run_times": ["melt and quench on the learned potential PET-MAD-S 1.6 (with VASP's single points, to correct its pressure), 6 runs (100 to 102 atoms): 5,448 to 8,286 s each on 4 vCPUs (AMD EPYC).", "r²SCAN+rVV10 relaxation in VASP, 6 runs (100 to 102 atoms): 187 to 441 s each on 16 vCPUs (AMD EPYC, Intel Xeon).", "r²SCAN response to a field in VASP, 4 runs (100 to 102 atoms): 436 to 1,079 s each on 16 vCPUs (AMD EPYC, Intel Xeon).", "r²SCAN+rVV10 force constants in VASP, 4 runs (100 to 102 atoms): 315 to 1,217 s each on 16 vCPUs (AMD EPYC, Intel Xeon).", "r²SCAN+rVV10 elastic constants in VASP, 5 runs (100 to 102 atoms): 528 to 846 s each on 16 vCPUs (AMD EPYC).", "HSE06 levels in VASP, 4 runs (100 to 102 atoms): 72 to 159 s each on 16 vCPUs (AMD EPYC, Intel Xeon).", "r²SCAN optical spectrum in VASP, 4 runs (100 to 102 atoms): 304 to 514 s each on 16 vCPUs (AMD EPYC).", "r²SCAN+rVV10 elastic constants in VASP, with no result: 695 s on 16 vCPUs (AMD EPYC)."]}